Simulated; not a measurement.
{"step": "SiH3OCH(CH3)2* → CH3CH(CH3)O* + SiH3*", "face": "C49-TiSi₂(021)", "about": "Part of a network of reactions for the thermal atomic layer deposition of TiSi2 on itself. The slab was cut from the crystal at rev-vdW-DF2's lattice (a = 3.537, b = 13.585, c = 3.572 Å), and is 8.6 Å thick, with its lowest 56% of atoms held and Si outermost. In rev-vdW-DF2 it had the lowest surface energy, by only 0.1%, of 34 endings of 9 low-index faces that aren't polar, each in its smallest cell, at chemical potentials midway between those of the film's equilibria with its two neighbouring solids. In rev-vdW-DF2's tests of this slab with Cl, CO and an adatom, a finer k-mesh than the energies' moved an energy of adsorption by up to 0.010 eV (0.7%), a wider cell (where the site was the same) by 0.01 eV (0.8%), and more held layers by 0.04 eV (3.3%), where the percentages are of those energies' mean size. By rev-vdW-DF2's static energies this ending would take up more Si even at the film's Si-poor limit, so a lone fragment here binds to a face that would probably be partly covered. The solid TiSi2 of a cycle's reactions is the usual form, against which this one's static energy is -0.015 eV an atom in rev-vdW-DF2. The film is taken to be this form of the crystal, though it may grow in another, or be amorphous.", "method": "Plane-wave PAW DFT in our DFT code. rev-vdW-DF2 made the structures and vibrations, from starts that learned potentials proposed, and r²SCAN+rVV10, optB88-vdW and RPBE are single points on those structures. optB88-vdW is close kin to rev-vdW-DF2, so their agreement shows little, and RPBE has no dispersion, so it binds large fragments too weakly. A star marks what is adsorbed. Each fragment is alone in its cell on a clean face, where a film that grows is crowded and rough. Energies are electronic, with no zero-point energy unless they say so. The slab is Ti30Si60, with its lowest 50 atoms held, in a cell of 1.36 nm² by 25 Å, with a dipole correction. Its k-mesh is 2×2 shifted for structures and 3×3 for energies, which are extrapolated from a Gaussian smearing of 0.2 eV. Each energy had a search for lower electronic states. rev-vdW-DF2's also tested for a magnet, and the other methods have spin only where it found one. Wavenumbers are with the slab held still, so by the reduced mass the stretch of a bond to one of its atoms is too low, by up to about half where that atom is much the lighter. Reactants and products are each at their lowest found, and apart, from runs that aren't among those timed here. For a metal complex that any cycle doses, a whole silane, H2, O2, O3 and N2O, that is only among the forms in which it lands from the gas. Free molecules and solids were relaxed in rev-vdW-DF2 too, in cells and meshes of their own, and each method has one cutoff for them and the slab. Atoms count as bonded within 1.22 times the sum of their covalent radii plus 0.1 Å, and hollows of different stacking aren't told apart.", "search": "The learned potential PET-MAD began 18 scans and 40 guesses with the bonds half made, and refined the lowest. Another learned potential climbed from 32 copies of the lowest tops. DFT tried 1 of the lowest paths, and a lower one may exist. Moves between sites and conformers are taken to be faster than the step. One calculator jumped between all these structures, which is the likely cause of any warning on its trajectory's energy.", "known_errors": ["Against 15 barriers of small molecules on Ru, Rh, Ir and NiAl, derived from measurements (three are those of functionals that match molecular beams, one of them RPBE), the mean absolute error was 0.41 eV (46% of the mean size) in rev-vdW-DF2, 0.50 (55%) in r²SCAN+rVV10, 0.35 (39%) in optB88-vdW and 0.16 (18%) in RPBE. On average rev-vdW-DF2 put the 7 from the gas 0.56 eV (77%) too low, the 5 splittings on the surface 0.29 eV (31%) too low and the 3 recombinations 0.28 eV (22%) too high. In rev-vdW-DF2, 29 differences between them of over 0.2 eV (0.87 on average) were 58% off, and 86% had the right sign. So rev-vdW-DF2 missed our pass mark (0.2 eV and 25%, with differences under 50% off and 85% right in sign). RPBE met it. Trends between faces are barely tested. No measured case had a halogen, a precursor or a large ligand, or was on Mo or a silicide.", "A random 162 steps were searched again on PET-MAD alone, about three times as hard and from another seed. In rev-vdW-DF2 its top was over 0.1 eV lower (about 14% of a typical barrier) in 24, and that much higher in 11. Only 10 of the lower ones were converged saddles that lead to the products, and those were at most 0.5 eV lower.", "As a test of the program alone, VASP made r²SCAN+rVV10 single points on the same structures for 1099 steps of smaller fragments without spin. Its barriers differed from our DFT code's by a mean 0.004 eV (0.6% of their mean size), and by at most 0.03."], "outcome": "The top is a saddle that was converged on DFT's forces, with a negative curvature along its mode. DFT relaxations from its two sides gave the structures before and after it. Those could stop at 0.05 eV/Å, so either may be a shelf and no true minimum. It's the highest point of a path of several stages, not all of which DFT followed. The reactants are still whole on both sides of this saddle, so it only changes how they're bound. A further search went on from there towards the products, and its top lies 0.39 eV lower in rev-vdW-DF2.", "top_above_the_reactants_eV": {"r²SCAN+rVV10": 0.71, "optB88-vdW": 0.84, "RPBE": 1.01}, "top_above_the_free_molecule_eV": {"r²SCAN+rVV10": 0.09, "optB88-vdW": 0.17, "RPBE": 1.29, "signs": "agree"}, "reaction_energy_eV": {"rev-vdW-DF2": -1.37, "r²SCAN+rVV10": -1.53, "optB88-vdW": -1.28, "RPBE": -1.01, "range": "0.52 eV, 40% of their mean size (0.25 eV without RPBE)", "signs": "agree"}, "rates": {"about": "By transition-state theory, at kT/h over the highest in free energy of the top and the two sides, with no tunnelling, diffusion or count of equivalent paths. Where two fragments meet, a constant is per site, and is to be multiplied by both coverages. The adsorbate's atoms vibrate harmonically on a rigid slab, with imaginary modes and those under 50 cm⁻¹ raised to that, which understates the entropy of what is loosely bound.", "°C": [200, 300, 400], "forward": {"rev-vdW-DF2_zero_point_change_to_the_top_eV": -0.08, "rev-vdW-DF2_prefactor_over_the_top_at_300_°C_per_s": "1.3e+12", "log10_rate_constant_per_s": {"rev-vdW-DF2": [4.9, 6.2, 7.1], "r²SCAN+rVV10": [5.4, 6.6, 7.5], "optB88-vdW": [4.0, 5.4, 6.5], "RPBE": [2.2, 4.0, 5.2], "range": [3.2, 2.6, 2.3], "range_without_RPBE": [1.4, 1.2, 1.0]}}, "backward": {"rev-vdW-DF2_zero_point_change_to_the_top_eV": -0.05, "rev-vdW-DF2_prefactor_over_the_top_at_300_°C_per_s": "1.1e+13", "log10_rate_constant_per_s": {"rev-vdW-DF2": [-9.1, -5.2, -2.5], "r²SCAN+rVV10": [-10.3, -6.2, -3.3], "optB88-vdW": [-9.0, -5.2, -2.4], "RPBE": [-8.0, -4.3, -1.7], "range": [2.3, 1.9, 1.6], "range_without_RPBE": [1.3, 1.0, 0.9]}}, "from_the_gas": {"about": "Of an ideal gas that is trapped at every collision, and then either leaves or takes this step, on 15 sites a nm².", "collisions_per_site_and_s_at_10_Pa": [8500.0, 7700.0, 7100.0], "log10_chance_per_collision": {"rev-vdW-DF2": [-6.7, -6.3, -6.0], "r²SCAN+rVV10": [-5.9, -5.7, -5.5], "optB88-vdW": [-6.8, -6.4, -6.1], "RPBE": [-18.7, -16.2, -14.4], "range": [12.8, 10.5, 8.9], "range_without_RPBE": [0.9, 0.7, 0.6]}}}, "in_rev-vdW-DF2": {"apart": {"SiH3OCH(CH3)2*": "O to 1 Si", "CH3CH(CH3)O*": "O to 1 Si and 1 Ti", "SiH3*": "Si to 1 Si and 1 Ti; H to 1 Ti"}, "along_the_path": {"before": {"eV_against_the_top_on_the_structures_mesh": -0.57, "parting_O11–Si12_Å": 1.66, "bonded": "no bond to the slab"}, "top": {"eV_against_the_top_on_the_structures_mesh": 0.0, "parting_O11–Si12_Å": 1.8, "bonded": "O to 1 Si; Si to 1 Si"}, "after": {"eV_against_the_top_on_the_structures_mesh": -0.3, "parting_O11–Si12_Å": 1.84, "bonded": "O to 1 Si; Si to 2 Si; H to 1 Si"}}, "at_the_top": {"bonds_to_the_slab_Å": {"O11–Si(s)": [1.83], "Si12–Si(s)": [2.7]}, "own_bonds_Å": {"C1–C5": 1.51, "C5–C7": 1.51, "C5–O11": 1.52, "O11–Si12": 1.8, "Si12–H13": 1.57, "Si12–H14": 1.48, "Si12–H15": 1.49}, "bader_charge_e": -0.4, "bader_charges_e": {"C1": 0.02, "C5": 0.35, "C7": 0.02, "O11": -1.43, "Si12": 2.5}, "work_function_eV": {"clean": 4.95, "with_it": 4.13}, "largest_move_of_a_slab_atom_Å": 0.24, "wavenumbers_cm-1": "230i 50 63 73 82 125 142 222 224 245 261 341 376 403 475 551 681 712 827 849 868 900 915 1014 1074 1128 1162 1283 1289 1355 1371 1422 1424 1436 1447 1590 2140 2196 2820 2938 2941 3004 3009 3015 3030", "structure_Å": "C1 0.00 0.00 2.99; H2 -0.74 0.52 2.37; H3 0.66 0.76 3.44; H4 -0.51 -0.53 3.81; C5 0.84 -0.94 2.16; H6 1.34 -0.36 1.35; C7 1.88 -1.74 2.90; H8 1.45 -2.29 3.74; H9 2.64 -1.04 3.29; H10 2.39 -2.44 2.22; O11 -0.07 -1.86 1.36; Si12 -1.39 -2.84 2.11; H13 -2.10 -4.23 1.96; H14 -2.50 -1.89 2.37; H15 -0.62 -3.17 3.35; Si(s) -0.01 -1.87 -0.48; Si(s) -2.20 -4.37 0.03"}}, "notes": ["SiH3OCH(CH3)2* is taken as it lands from the gas, with no full bond from its Si to the slab. A form with one may be much lower, and may be the one in which it lands on another face.", "In RPBE the reactant lies above the free molecule at this structure, so that method's rates here mean little."], "run_times": ["a search for a fragment's poses with the learned potential PET-MAD (105 atoms): 1,813 s on 16 vCPUs (Intel Xeon).", "a search for a step's saddles with the learned potential PET-MAD, 2 runs (105 atoms): 766 to 1,726 s each on 16 vCPUs (AMD EPYC, Intel Xeon).", "rev-vdW-DF2 search for a saddle and its ends in our DFT code, with the learned potential PET-MAD choosing the steps, 3 runs (105 atoms): 562 to 1,379 s each on 16 vCPUs (AMD EPYC, Intel Xeon).", "rev-vdW-DF2 relaxation of a slab in our DFT code (90 atoms): 52 s on 16 vCPUs (Intel Xeon).", "rev-vdW-DF2 single point on a slab in our DFT code, with a search for lower electronic states, 3 runs (90 to 105 atoms): 31 to 616 s each on 16 vCPUs (AMD EPYC, Intel Xeon).", "r²SCAN+rVV10 single point on a slab in our DFT code, with a search for lower electronic states, 2 runs (90 to 105 atoms): 119 to 197 s each on 16 vCPUs (AMD EPYC).", "optB88-vdW single point on a slab in our DFT code, with a search for lower electronic states, 2 runs (90 to 105 atoms): 33 to 135 s each on 16 vCPUs (AMD EPYC).", "RPBE single point on a slab in our DFT code, with a search for lower electronic states, 2 runs (90 to 105 atoms): 44 to 51 s each on 16 vCPUs (AMD EPYC, Intel Xeon).", "searches for saddles and their ends with a learned potential, and not DFT (105 atoms): 21 s on one shared H100.", "rev-vdW-DF2 force constants of an adsorbate by finite differences in our DFT code, 3 runs (105 atoms): 441 to 826 s each on 16 vCPUs (AMD EPYC, Intel Xeon)."]}